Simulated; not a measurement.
{"formula": "MnPd5Au6", "space_group": "Immm", "property": "orbital make-up of the electronic states", "method": {"name": "r²SCAN, with Löwdin's projections of the states", "program": "our DFT code", "known_error": "In our tests on 61 crystals, our DFT code and VASP agreed within 0.05 eV on a centre and 1 point on a share nine times in ten, but another choice of orbitals often changes a share by 10 to 60% of itself, and typically moves a centre by 0.1 eV, or by 0.3 for an early metal's d and 0.7 for a metal's p."}, "notes": ["Our DFT code projects the states on free atoms' orbitals, made orthogonal by Löwdin's method, and our own script averages over energy, so counts and shares are approximate.", "A shell's centre is the mean energy of the middle 80% of its filled states, over all its element's atoms, and its marks are the means around their 10% and 90% points. Its count includes its share of the bonds, so a formally empty shell has one too.", "Energies are from the Fermi level, and states are counted down to −12 eV. A shell may have gaps between its marks, so its centre is a mean and needn't be a level. Weight in a distant band can pull a mark far out, and the centre too.", "Densities of states are of both spins, and are converged to about 5%, except beside narrow peaks and in dips. Those at the Fermi level are averaged over about 0.1 eV, so beside a steep edge they take in its tail.", "These states are calculated without spin–orbit coupling, which would split Au 5d.", "The remaining notes are on the crystal's structure and ground state.", "r²SCAN can give a metal moments that are too large, or that the real one lacks, and can choose the wrong order."], "caution": "Some of these results are doubtful; see the notes after them.", "values": {"filled_shells": {"Mn 3d": {"electrons_per_atom": 5.4, "centre_eV": -3.4, "lower_mark_eV": -5.4, "upper_mark_eV": -1.7}, "Pd 4d": {"electrons_per_atom": 9.5, "centre_eV": -2.2, "lower_mark_eV": -5.0, "upper_mark_eV": -0.7}, "Au 5d": {"electrons_per_atom": 9.7, "centre_eV": -4.28, "lower_mark_eV": -5.9, "upper_mark_eV": -1.7}}, "states_at_the_fermi_level_per_eV_per_atom": 0.32, "mean_states_per_eV_per_atom_in_ranges_from_the_fermi_level": {"−1.5 to 0 eV": 1.3, "−0.3 to 0 eV": 0.38, "0 to 0.3 eV": 0.36, "0 to 1.5 eV": 0.32}, "shares_at_the_fermi_level_percent": {"Pd 4d": 38, "Au 5d": 17, "Mn 3d": 3, "the rest": 42}, "states_at_the_fermi_level_per_eV_per_atom_of_its_element": {"Mn 3d": 0.11, "Pd 4d": 0.29, "Au 5d": 0.11}}, "structure": {"cell": {"a": 4.061, "b": 7.868, "c": 12.16}, "sites": [["Mn", "2a", 0, 0, 0], ["Pd", "2d", 0.5, 0, 0.5], ["Pd", "4i", 0, 0, 0.3314], ["Pd", "4j", 0.5, 0, 0.1602], ["Au", "4h", 0, 0.2468, 0.5], ["Au", "8l", 0, 0.2512, 0.1668]], "relaxed_in": "r²SCAN", "starting_structure": "a calculated one from the Alexandria database"}, "ground_state": {"method": "r²SCAN", "program": "our DFT code", "energy_above_hull_meV_per_atom": 10, "magnetic_order": "antiferromagnetic"}, "notes_on_the_results": {"notes": ["Within 1.5 eV of the Fermi level the density of states, per eV and atom and averaged over about 0.1 eV, is highest (1.89) at −1.25 eV. Within 1.5 eV of the Fermi level it is lowest (0.27) at +0.85 eV.", "The rest of the states lies in shells that aren't named, such as most elements' outer s, or in no orbital, as between the atoms. At the Fermi level it is so large that the named shells are a poor description. Most metals' empty p shells aren't projected on, so their neighbours' counts and shares take in part of that weight."]}, "run_times": {"this_property": ["Our DFT code, r²SCAN single point with density of states (24 atoms, 135 k-points, 864-point k-mesh for the density of states, spin-polarised): 4.4 min on 16 vCPUs (Intel Xeon)."]}}